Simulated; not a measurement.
{"formula": "Fr2MnF5", "space_group": "P4/mmm", "property": "relaxed structure and formation energy", "method": {"name": "r²SCAN+U (U = 1.7 eV on Mn)", "program": "dft", "known_error": "On oxides and halides with a U in our tests, it missed measured formation enthalpies by 0.03 eV per atom and volumes by 1% on average."}, "notes": ["DFT took every step of the relaxation. No distortion of lower symmetry was looked for, except any that an order of spins or orbitals brings, so the crystal may be unstable against one.", "The values with spin–orbit coupling rest on a further run, with no atom moved and the spins started along c. All the others leave it out.", "The hull is built from a list of measured and predicted phases of these elements, in the same method. Most of those were relaxed by a learned potential and then loosely by DFT, which in a few left the potential's cell as it was.", "The energies of the metals with a U, and of O₂, F₂ and Cl₂, each have a shift that is fitted to measured formation enthalpies.", "In our tests on fluorides of Cr and Co, the method favoured the metal's higher valence by about 0.2 eV per metal atom, which bears on the energy above the hull.", "A label such as F1 counts that element's sites, in the structure's order.", "The formation energy is relative to bcc Fr (a calculated form, as the solid has never been made), Mn's fitted energy and F₂'s fitted energy.", "Nearly all the compounds of Fr from which the hull is built are copies of like elements' compounds, so a missing competing phase is likelier than usual.", "Francium has no stable isotope, so this crystal is radioactive.", "Its gap is called direct or indirect in the zone of the magnetic cell, which is twice as large as the crystal's primitive cell and folds its bands.", "In our tests on five chlorides and bromides, the gap in r²SCAN with a U was up to 1.5 eV too narrow. We have tested no fluoride, whose gap may be several eV too narrow.", "r²SCAN+U can choose the wrong magnetic order, or give one to a crystal that really has none."], "caution": "Some of these results are doubtful; see the notes after them.", "values": {"formation_energy_eV_per_atom": -2.965, "energy_above_hull_meV_per_atom": 0, "band_gap_eV": 2.33, "gap_is_direct": true, "least_direct_gap_eV": 2.33, "density_g_per_cm3": 5.37, "volume_Å3_per_atom": 23.06, "magnetic_order": "antiferromagnetic", "kind_of_order_is_decided_in_this_method": true, "net_moment_μB_per_formula_unit": 0.0, "formation_energy_with_spin_orbit_eV_per_atom": -2.965, "band_gap_with_spin_orbit_eV": 2.34, "dimensions_of_bonding": 3, "is_polar": false, "nearest_neighbours_Å": {"Mn–F": 1.87, "Fr–F": 3.19}, "neighbours": {"Fr": "10 F (8 at 3.19 and 2 at 3.27 Å)", "Mn": "6 F (4 at 1.87 and 2 at 2.15 Å) [MnF₆ octahedron, uneven bonds]", "F1": "2 Mn at 2.15 Å (180° apart) and 4 Fr at 3.27 Å", "F2": "1 Mn at 1.87 Å and 4 Fr at 3.19 Å"}, "shortest_distances_of_other_pairs_Å": {"Fr–Mn": 3.92}, "lowest_mixture_of_other_formulas": [{"formula": "Fr3MnF6", "space_group": "P2_1/c", "share_of_atoms": 0.417, "formation_energy_eV_per_atom": -2.919, "structure_is_by_analogy": true}, {"formula": "Fr2MnF6", "space_group": "Fm-3m", "share_of_atoms": 0.375, "formation_energy_eV_per_atom": -2.915, "structure_is_by_analogy": true}, {"formula": "FrMnF3", "space_group": "P6_3/mmc", "share_of_atoms": 0.208, "formation_energy_eV_per_atom": -2.973, "structure_is_by_analogy": true}], "energy_above_that_mixture_meV_per_atom": -37}, "structure": {"cell": {"a": 6.544, "c": 4.307}, "sites": [["Fr", "2e", 0, 0.5, 0.5], ["Mn", "1a", 0, 0, 0], ["F", "1b", 0, 0, 0.5], ["F", "4j", 0.2017, 0.2017, 0]], "relaxed_in": "r²SCAN+U (U = 1.7 eV on Mn)", "before_relaxation": {"source": "a guess, made by putting other elements into another crystal's structure, with its cell estimated from like compounds, by learned potentials and a fit to DFT's volumes", "space_group": "P4/mmm", "cell": {"a": 6.506, "c": 4.344}, "sites": [["Fr", "2e", 0, 0.5, 0.5], ["Mn", "1a", 0, 0, 0], ["F", "1b", 0, 0, 0.5], ["F", "4j", 0.2071, 0.2071, 0]]}}, "notes_on_the_results": {"notes": ["Through its 6 F, Mn shares corners with 2 Mn (Mn–F–Mn 180°). That count leaves out Fr.", "Another structure of this formula, one built by analogy with a form of Li₂MnF₅, in space group C2/c, lies 36 meV per atom above the crystal.", "The relaxed crystal is itself among the listed phases, one built by analogy with a form of Cs₂MnF₅.", "Occupations of the d shells' natural orbitals, out of 1 for each spin, with U = 1.7 eV on Mn: Mn, majority 1.00 × 2, 0.99, 0.98, 0.36 and minority 0.22, 0.13, 0.09, 0.06 × 2.", "The electrons with a U may settle in several states, and this is the lowest that a search found in this cell."]}, "run_times": {"relaxation_and_ground_state": ["r²SCAN+U single point, 15 runs (spin-polarised): from 14 s (16 atoms, 3×3×3 k-mesh, light settings) to 43 s (16 atoms, 96 k-points) on 4 vCPUs (Intel Xeon), summing to 6.1 min.", "r²SCAN+U search for the lowest filling of the orbitals, 2 runs (spin-polarised, light settings): 8 s (8 atoms, 16 k-points) and 11 s (16 atoms, 8 k-points) on 4 vCPUs (Intel Xeon).", "r²SCAN+U relaxation (8 atoms, 48 k-points, spin-polarised, 6 steps): 57 s on 4 vCPUs (Intel Xeon).", "r²SCAN+U single point with band energies, 2 runs (16 atoms, 96 k-points, spin-polarised): 18 s (bands at 12 k-points) and 27 s (bands at 43 k-points) on 16 vCPUs (Intel Xeon).", "r²SCAN+U single point with band energies (16 atoms, 3×3×3 k-mesh, bands at 12 k-points, spin-polarised): 36 s on 4 vCPUs (Intel Xeon).", "r²SCAN+U+SOC single point with band energies (16 atoms, 3×3×3 k-mesh, bands at 12 k-points): 2.4 min on 16 vCPUs (Intel Xeon).", "Together these used 82 vCPU-minutes."]}}